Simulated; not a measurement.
{"formula": "BaMgBiSb", "space_group": "I4/mmm", "property": "plasma frequency and Fermi velocity", "method": {"name": "r²SCAN+rVV10", "program": "The DFT code and BoltzTraP2 26.3.1", "known_error": "In our tests on 28 metals, its plasma frequencies missed the measured ones by 13% in the median and were mostly too high, most of all in the magnets Fe and FeSn, at 1.7 and 2.6 times the measured."}, "caution": "Some of these results are doubtful; see the notes after them.", "values": {"plasma_frequency_eV": null, "rms_fermi_velocity_1e5_m_per_s": null, "resistivity_times_mean_free_path_1e-16_ohm_m2": null}, "structure": {"cell": {"a": 4.59, "c": 25.017}, "sites": [["Ba", "4e", 0, 0, 0.1095], ["Mg", "4d", 0, 0.5, 0.25], ["Bi", "4e", 0, 0, 0.3234], ["Sb", "4c", 0, 0.5, 0]], "relaxed_in": "r²SCAN+rVV10", "starting_structure": "a calculated one from the Open Quantum Materials Database"}, "ground_state": {"method": "r²SCAN+rVV10", "program": "dft", "energy_above_hull_meV_per_atom": 85, "magnetic_order": "none"}, "notes_on_the_results": {"notes": ["The sums over the Fermi surface are at 300 K, without spin–orbit coupling. The plasma frequency is Drude's, unscreened. All electrons are taken to have one mean free path λ, which isn't calculated. Correlations that make electrons heavier are left out. The figures below failed a check, so they are only a guide, and aren't given as values.", "The plasma frequency is 3.68 eV in the ab plane and 0.40 along c, with a root mean square of 3.02. The root-mean-square velocity is 7.39 × 10⁵ m/s. On their own k-mesh, these sums have 0.21 states per eV and atom at the Fermi level.", "The resistivity times λ is 40.8 × 10⁻¹⁶ Ω m² in the ab plane and 892 along c, with a harmonic mean of 59.8.", "These figures aren't settled: between the two densest k-meshes that were used, the lowest, the middle and the highest plasma frequency differ by 0.21, 0.41 and 0.41 eV, and their root mean square by 11%.", "A check of the slopes at some points suggests that the interpolation makes the plasma frequency about 4% too low.", "The remaining notes are on the crystal's structure and ground state.", "The crystal lies 85 meV per atom above another structure of this formula, one from OQMD in space group I4/mmm too but with its atoms arranged differently.", "Spin–orbit coupling takes the ground state's density of states at the Fermi level from 0.18 to 0.10 per eV per atom."]}, "run_times": {"this_property": ["r²SCAN+rVV10 single point with band energies (8 atoms, 243 k-points, bands at 40 k-points): 27 s on 4 vCPUs (Intel Xeon).", "r²SCAN+rVV10 single point with band energies, 16 runs (8 atoms, 243 k-points): from 8 s (bands at 87 k-points) to 91 s (bands at 1,776 k-points) on 16 vCPUs, summing to 11 min.", "BoltzTraP2, band interpolation and Boltzmann transport, 5 runs (8 atoms, 4 bands): from 5 s (40 irreducible k-points) to 14 s (1,223 irreducible k-points) on 4 vCPUs (AMD EPYC), summing to 38 s.", "BoltzTraP2, band interpolation and Boltzmann transport, 2 runs (8 atoms, 4 bands): 55 s (3,553 irreducible k-points) and 11 min (10,074 irreducible k-points) on 32 vCPUs.", "Together these used 9.1 vCPU-hours."]}}